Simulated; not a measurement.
{"formula": "Tb3Fe5O12", "space_group": "Ia-3d", "property": "relaxed structure and ground state", "method": {"name": "rev-vdW-DF2", "program": "VASP 6.6.1", "in_general": "The crystal is relaxed with density functional theory in VASP, a plane-wave PAW code, using rev-vdW-DF2, a nonlocal van der Waals functional, with spin. DFT starts from a learned potential's guess (PET-MAD or PET-OMat) where that lies near the starting structure, and from the starting structure too where the guess goes far. A few collinear magnetic orders are tried wherever a moment survives, and the relaxation keeps the starting symmetry unless such an order lowers it. All this is at 0 K, for perfectly ordered crystals, without zero-point energy, spin–orbit coupling or a Hubbard U. VASP gives the energies, forces and stresses, and our own optimiser moves the atoms and the cell, with the stress corrected for the finite cutoff.", "caveats": ["Holding 4f in the core can leave false steps in formation energy against La and Lu, which keep it in the valence. We haven't measured them in rev-vdW-DF2. A frozen 4f shell overstates the lanthanides' contraction. In our r²SCAN tests against measured cells, insulators' volumes were typically 2% too large with Pr or Nd and 1 to 2% too small with Dy to Tm, against 0.5% too large with Y, La or Lu.", "Tb's filled 4f level can really lie above the anions' bands, and narrow the gap greatly. Tb₂O₃'s measured optical gap is 3.8 eV (quoted by Gillen et al., arXiv:1208.0503), while in our test HSE06 gave 5.1 with that shell frozen.", "This functional's exchange is a GGA's, which makes a magnetic insulator's gap far too narrow, or closes it. In our test rev-vdW-DF2 gave NiCl₂ 1.0 eV, where HSE06 gave 4.2.", "Our PAW files hold the 4f electrons of Tb in the core, as those of a trivalent ion, so its 4f moments and levels are left out unless a method treats that shell by name."]}, "notes": ["Tb is calculated as trivalent, with its 4f electrons held in the core, so their moment and levels are left out.", "This functional's exchange is a GGA's, which makes a magnetic insulator's gap far too narrow, or closes it. In our test rev-vdW-DF2 gave NiCl₂ 1.0 eV, where HSE06 gave 4.2."], "caution": "Some of these results are doubtful; see the notes after them.", "values": {"volume_Å3_per_atom": 11.8, "density_g_per_cm3": 6.67, "formation_energy_eV_per_atom": -2.336, "band_gap_eV": 0.55, "least_direct_gap_eV": 0.65, "magnetic_order_without_4f_moments": "ferrimagnetic", "net_spin_moment_without_4f_moments_μB_per_formula_unit": 5.0, "largest_atomic_spin_moment_without_4f_moments_μB": 3.5}, "structure": {"cell": {"a": 12.358}, "sites": [["Tb", "24c", 0.125, 0, 0.25], ["Fe", "16a", 0, 0, 0], ["Fe", "24d", 0.375, 0, 0.25], ["O", "96h", 0.0279, 0.0568, 0.6499]], "relaxed_in": "rev-vdW-DF2", "starting_structure": "a measured one from the Crystallography Open Database", "before_relaxation": {"space_group": "Ia-3d", "cell": {"a": 12.435}, "sites": [["Tb", "24c", 0.125, 0, 0.25], ["Fe", "16a", 0, 0, 0], ["Fe", "24d", 0.375, 0, 0.25], ["O", "96h", 0.0271, 0.0562, 0.6495]]}}, "measured": ["Measured at an unlisted temperature: a = 12.435 Å (Izvestiya Akademii Nauk SSSR, Neorganicheskie Materialy 9, 809, 1973; COD 1525935). The relaxed volume is 1.9% smaller. In the measured cell, the relaxed fractional coordinates put every atom within 0.02 Å of its measured place."], "notes_on_the_results": {"notes": ["Relaxed Tb₃Fe₅O₁₂: space group Ia-3d, 80 atoms in the primitive cell, 11.80 Å³ per atom, 6.67 g/cm³", "Neighbours: Tb has 8 O (4 at 2.36 and 4 at 2.43 Å). Fe1 has 6 O at 2.01 Å [FeO₆ octahedron, angles 84 to 96°]. Fe2 has 4 O at 1.86 Å [FeO₄ tetrahedron, angles 100 to 115°]. O has 2 Fe at 1.86 and 2.01 Å (126° apart) and 2 Tb at 2.36 and 2.43 Å. The shortest Tb–Fe distance is 3.09 Å, Fe–Fe 3.45 Å and Tb–Tb 3.78 Å.", "Formation energy: −2.336 eV per atom, from hcp Tb (space group P6_3/mmc), ferromagnetic bcc Fe (space group Im-3m) and O₂ molecules.", "Holding 4f in the core can leave false steps in formation energy against La and Lu, which keep it in the valence. We haven't measured them in rev-vdW-DF2. A frozen 4f shell overstates the lanthanides' contraction. In our r²SCAN tests against measured cells, insulators' volumes were typically 2% too large with Pr or Nd and 1 to 2% too small with Dy to Tm, against 0.5% too large with Y, La or Lu. Tb's filled 4f level can really lie above the anions' bands, and narrow the gap greatly. Tb₂O₃'s measured optical gap is 3.8 eV (quoted by Gillen et al., arXiv:1208.0503), while in our test HSE06 gave 5.1 with that shell frozen.", "Magnetism: undecided, since a doubled cell would be over our limit of 80 atoms, and so no order that alternates from cell to cell was tried. The results here are for the lowest order that was found without doubling the cell, which is ferrimagnetic, with a net moment of 5.00 μB per formula unit (μ₀M = 0.247 T). Spins are opposed in all of the Fe1–Fe2 pairs at 3.45 Å and in none of the Fe2–Fe2 pairs at 3.78 Å. The moments within atomic spheres, whose radii are about 0.4 of each atom's shortest bond and so grow with it, are Fe1 −3.50, Fe2 3.28, O 0.09 μB. Tb's 4f moment is left out, since its 4f electrons are held in the core.", "This is the lowest state found from 19 collinear starts. On one structure close to the final one, rougher runs with fewer k-points give the states these energies in meV per Fe, by the share of Fe1–Fe2 pairs that are opposed: this order (all at 3.45 Å), −334; half at 3.45 Å, −146; parallel (1.5 to 3.3 μB on Fe), 0. With each relaxed and with the full k-points, this state lies 248 meV per Fe below parallel spins. In the list, the state at 0 is a metal.", "Parallel spins stay a metal, where this order has a gap. They may have missed a filling of the orbitals that would give them one too, so the difference between the two may not be a coupling of the spins, and isn't counted as one.", "Band gap (rev-vdW-DF2): 0.55 eV, from the top of the valence bands at Γ in the majority spin to the bottom of the conduction bands at Γ in the other. The least direct gap within one spin is 0.65 eV, at Γ."], "on_the_method": {"caveats": ["Parallel spins stay a metal, where this order has a gap. They may have missed a filling of the orbitals that would give them one too, so the difference between the two may not be a coupling of the spins, and isn't counted as one."]}}, "run_times": {"this_calculation": ["The learned potential PET-OMat, first guess at the structure, which DFT may not use (80 atoms): 15 s on 4 vCPUs (AMD EPYC).", "VASP, rev-vdW-DF2 single point, 24 runs (80 atoms): from 9.4 min (2×2×2 k-mesh, spin-polarised, light settings) to 1.9 h (3×3×3 k-mesh, spin-polarised, light settings) on 32 vCPUs, summing to 14 h.", "The learned potential PET-OMat, finite-difference Hessian to precondition DFT's relaxation, 4 runs (80 atoms): 8 to 18 s each on 4 vCPUs (AMD EPYC), summing to 50 s.", "VASP, rev-vdW-DF2 relaxation, 4 runs (80 atoms, 3×3×3 k-mesh, spin-polarised): from 86 min (4 steps) to 5.5 h (9 steps) on 32 vCPUs, summing to 14 h.", "VASP, rev-vdW-DF2 single point with band energies (80 atoms, 3×3×3 k-mesh, bands at 24 k-points, spin-polarised): 2.9 h on 32 vCPUs (AMD EPYC).", "Together these used 974 vCPU-hours."]}}